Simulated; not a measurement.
{"formula": "Hf2ZrTaN", "space_group": "P4/mmm", "property": "relaxed structure and formation energy", "method": {"name": "r²SCAN", "program": "dft", "known_error": "On compounds other than oxides and halides in our tests, it missed measured formation enthalpies by 0.06 eV per atom and volumes by 1.6% on average. Its competing phases and elements may have used any of our builds. Put on one zero, their energies agreed within 0.13 meV per atom in nine of ten, but about one magnetic run in fifty ended in another state."}, "notes": ["A learned potential took the relaxation's first steps, and DFT finished it. No distortion of lower symmetry was looked for, except any that an order of spins or orbitals brings, so the crystal may be unstable against one.", "The values with spin–orbit coupling rest on a further run, with no atom moved. All the others leave it out.", "The hull is built from a list of measured and predicted phases of these elements, in the same method. Most of those were relaxed by a learned potential and then loosely by DFT, which in a few left the potential's cell as it was.", "In our tests the cohesive energies of 22 transition metals missed by 0.4 eV per atom on average, and a compound carries its elements' errors in proportion.", "The states at the Fermi level are averaged over about 0.1 eV.", "The formation energy is relative to hcp Hf, ω-Zr (lower in r²SCAN than its usual form), bcc Ta and N₂ molecules.", "Our list of phases has no other structure of this formula, so none was compared."], "structure": {"cell": {"a": 4.421, "c": 4.532}, "sites": [["Hf", "2e", 0, 0.5, 0.5], ["Zr", "1a", 0, 0, 0], ["Ta", "1c", 0.5, 0.5, 0], ["N", "1b", 0, 0, 0.5]], "relaxed_in": "r²SCAN", "before_relaxation": {"source": "a calculated one from the Alexandria database", "space_group": "P4/mmm", "cell": {"a": 4.425, "c": 4.561}, "sites": [["Hf", "2e", 0, 0.5, 0.5], ["Zr", "1a", 0, 0, 0], ["Ta", "1c", 0.5, 0.5, 0], ["N", "1b", 0, 0, 0.5]]}}, "values": {"formation_energy_eV_per_atom": -0.752, "energy_above_hull_meV_per_atom": 89, "cohesive_energy_eV_per_atom": 6.98, "band_gap_eV": 0.0, "states_at_fermi_level_per_eV_per_atom": 0.53, "unenhanced_sommerfeld_coefficient_mJ_per_K2_per_mol_of_atoms": 1.25, "density_g_per_cm3": 12.06, "volume_Å3_per_atom": 17.72, "magnetic_order": "none", "formation_energy_with_spin_orbit_eV_per_atom": -0.754, "band_gap_with_spin_orbit_eV": 0.0, "states_at_fermi_level_with_spin_orbit_per_eV_per_atom": 0.54, "dimensions_of_bonding": 3, "is_polar": false, "nearest_neighbours_Å": {"Hf–N": 2.21, "Zr–N": 2.27, "Zr–Ta": 3.13}, "neighbours": {"Hf": "2 N at 2.21 Å (180° apart), 4 Hf at 3.13 Å, 4 Zr at 3.17 Å and 4 Ta at 3.17 Å", "Zr": "2 N at 2.27 Å (180° apart), 4 Ta at 3.13 Å and 8 Hf at 3.17 Å", "Ta": "4 Zr at 3.13 Å and 8 Hf at 3.17 Å [cuboctahedron]", "N": "4 Hf at 2.21 Å and 2 Zr at 2.27 Å [NHf₄Zr₂ octahedron]"}, "lowest_mixture_of_other_formulas": [{"formula": "Hf3N", "space_group": "P6_322", "share_of_atoms": 0.5, "formation_energy_eV_per_atom": -1.051, "structure_is_from": "Alexandria"}, {"formula": "Zr2N", "space_group": "P4_2/mnm", "share_of_atoms": 0.225, "formation_energy_eV_per_atom": -1.38, "structure_is_from": "the Materials Project"}, {"formula": "Ta", "space_group": "P-42_1m", "share_of_atoms": 0.2, "formation_energy_eV_per_atom": -0.01, "lies_below_the_elements_reference": true, "structure_is_from": "the Materials Project"}, {"formula": "HfZr2", "space_group": "P6/mmm", "share_of_atoms": 0.075, "formation_energy_eV_per_atom": -0.03, "structure_is_from": "OQMD"}], "energy_above_that_mixture_meV_per_atom": 89}, "notes_on_the_results": {"notes": ["No lower state came from starting with parallel or opposed spins."]}, "run_times": {"relaxation_and_ground_state": ["The learned potential PET-MAD, first guess at the structure, which DFT may not use (5 atoms): 16 s on 4 vCPUs (AMD EPYC).", "r²SCAN single point, 14 runs: from 5 s (5 atoms, 360 k-points, light settings) to 50 s (10 atoms, 180 k-points, spin-polarised, light settings) on 4 vCPUs, summing to 3.5 min.", "r²SCAN relaxation (5 atoms, 400 k-points, 5 steps): 18 s on 4 vCPUs (Intel Xeon).", "r²SCAN single point with band energies (5 atoms, 490 k-points, bands at 224 k-points): 7 s on 4 vCPUs (AMD EPYC).", "r²SCAN single point with density of states (5 atoms, 250 k-points, 2,000-point k-mesh for the density of states): 18 s on 4 vCPUs (Intel Xeon).", "r²SCAN+SOC single point with density of states (5 atoms, 250 k-points, 2,000-point k-mesh for the density of states): 11 s on 16 vCPUs (AMD EPYC).", "Together these used 21 vCPU-minutes."]}}